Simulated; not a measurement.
{"material": "P-3m1 SiTe₂(01-11) on Pbam Ti₉Se₂(010)", "family": "joints between two conductors", "design": {"substrate": "Ti9Se2", "film": "SiTe2", "fit": 1}, "method": "One abrupt interface between two stoichiometric slabs in vacuum, at 0 K, with the film strained to the substrate. Indices are on the axes of each space group's standard setting. Each crystal was relaxed beforehand in r²SCAN+rVV10 in VASP. The learned potential PET-MAD ranked its faces and endings, and with D3 chose the arrangement, and but for magnetic metals and some other magnets set the film's thinning and inner displacements and each slab's far face, which DFT holds as they are. r²SCAN+rVV10 in our DFT code (PAW, 480 eV, dipole correction) relaxed up to 6 Å on each side of the interface, and the same atoms of each slab alone, for up to three pairs of endings. The values are those of the pair with the highest work of separation less the cost of its two cuts, which is the potential's less what the bare slabs gain in DFT.", "check_against_measurements": {"summary": "The works were compared with published values for 30 pairs. The 6 pairs of solid elements, whose values rest on estimated surface energies, were 0.27 J/m² off (root mean square), but the 24 of a metal on a carbide, nitride or boride, mostly measured as liquid drops and then raised by 28% (the median by which the solid metals' calculated surface energies exceed their liquids' measured surface tensions), were 1.3 J/m² too high on average, and their differences hardly beat predicting none (1.15 against 1.26 J/m²). The work functions of 41 faces, nearly all of elements, were 0.31 eV off, and 0.11 eV too low on average. Works between other compounds, and the distance, are unchecked. About a fifth of the library was added after this comparison: most of its magnets, ordered alloys and semimetals, every crystal of over 24 atoms, and those with Pr, Nd or a noble gas.", "properties": {"work of separation": {"bar": "missed, with an error in a change of 1.18 J/m², against a bar of 0.45 and 1.44 for predicting no change", "least_change_taken_as_resolved": "1.45 J/m²"}, "contact potential": {"bar": "missed, with an error in a change of 0.41 eV, against a bar of 0.30 and 0.82 for predicting no change", "least_change_taken_as_resolved": "0.45 eV"}}}, "warnings": ["Nothing tests how far the two crystals would react in time, or whether this interface could be grown. Other faces, endings or oxygen contents can give very different values."], "caution": "Some of these results are doubtful; see the notes after them.", "substrate": {"formula": "Ti9Se2", "space_group": "Pbam", "lattice_lengths_A": [6.796, 15.381, 3.469], "face": "(010)", "cells_in_the_ending": 1, "outer_planes_before_relaxing": "TiSe, Ti at 1.1 Å, Ti at 2.0 Å, Ti at 2.4 Å", "on_the_relaxed_bare_face": "each element's outermost atom lies at a depth of 0.0 Å for Se and 0.3 Å for Ti", "bare_work_function_eV": 4.03}, "film": {"formula": "SiTe2", "space_group": "P-3m1", "lattice_lengths_A": [3.786, 3.786, 6.783], "face": "(01-11)", "cells_in_the_ending": 1, "outer_planes_before_relaxing": "SiTe, Te at 0.6 Å, SiTe at 3.1 Å", "on_the_relaxed_bare_face": "each element's outermost atom lies at a depth of 0.0 Å for Te and 0.9 Å for Si", "note": "The lattice lengths are the unstrained crystal's, and the bare levels the strained film's.", "bare_work_function_eV": 4.09}, "fit": "4 cells of SiTe₂(01-11) on 5 of Ti₉Se₂(010), with [2-1-10] along [101], in 117.9 Å² and 158 atoms; the film is strained by +2.9% and +0.4% in the plane and −0.9% along its normal", "values": {"work_of_separation_J_per_m2": 1.49, "shortest_distance_across_A": 2.65, "contact_potential_eV": 0.06}, "standard_errors": {}, "definitions": {"work_of_separation_J_per_m2": "The energy to part the interface into two relaxed slabs, with the film still strained.", "shortest_distance_across_A": "The shortest distance between an atom of the substrate and one of the film.", "contact_potential_eV": "The film's work function less the substrate's, on the bare faces that join."}, "search": ["the learned potential PET-MAD, with D3's dispersion, relaxed 32 placings, and has a work of separation of 1.52 J/m² for this one", "Ti₉Se₂ ends, before relaxing and in one cell of its face, in TiSe, Ti at 1.1 Å, Ti at 2.0 Å, Ti at 2.4 Å", "SiTe₂ ends, before relaxing and in one cell of its face, in SiTe, Te at 0.6 Å, SiTe at 3.1 Å"], "other_endings": [], "bonding": "shortest distance across 2.65 Å (Si–Ti, the film's atom first); contacts within 1.17 times their covalent radii and 0.7 Å of both atoms' shortest: Si–Ti 4.2 per nm² at 2.65–2.75 Å, Te–Ti 14.4 per nm² at 2.77–3.29 Å", "structure": {"cell_A": [[3.469, 6.796, 0.0], [-13.875, 6.796, 0.0], [0.0, 0.0, 40.32]], "symbols": "Ti Se Ti Ti Ti Ti Ti Ti Ti Se Ti Ti Se Ti Ti Ti Ti Ti Ti Ti Se Ti Ti Se Ti Ti Ti Ti Ti Ti Ti Se Ti Ti Se Ti Ti Ti Ti Ti Ti Ti Se Ti Ti Se Ti Ti Ti Ti Ti Ti Ti Se Ti Ti Se Ti Ti Ti Ti Ti Ti Ti Se Ti Ti Se Ti Ti Ti Ti Ti Ti Ti Se Ti Ti Se Ti Ti Ti Ti Ti Ti Ti Se Ti Ti Se Ti Ti Ti Ti Ti Ti Ti Se Ti Ti Se Ti Ti Ti Ti Ti Ti Ti Se Ti Te Si Te Te Si Te Te Si Te Te Si Te Te Si Te Te Si Te Te Si Te Te Si Te Te Si Te Te Si Te Te Si Te Te Si Te Te Si Te Te Si Te Te Si Te Te Si Te", "substrate_atoms": 110, "positions_from_the_learned_potential_A": [[-10.41, 8.74, 7.55], [-12.14, 6.76, 7.35], [-8.67, 10.9, 8.23], [-10.41, 12.9, 9.17], [-8.67, 8.34, 9.58], [-10.4, 10.25, 10.24], [-8.67, 12.1, 11.2], [-10.41, 7.52, 11.57], [-8.67, 9.54, 12.47], [-8.67, 6.92, 13.35], [-10.41, 11.69, 13.54], [-10.41, 8.29, 14.8], [-8.67, 10.32, 14.99], [-12.14, 6.14, 15.87], [-10.39, 10.92, 16.79], [-8.61, 8.66, 17.11], [-10.48, 6.88, 17.93], [-8.56, 11.65, 18.92], [-10.46, 9.47, 19.09], [-8.94, 7.3, 20.2], [-8.74, 9.85, 20.89], [-10.34, 11.86, 21.15], [-6.94, 8.74, 7.55], [-8.68, 6.76, 7.35], [-5.2, 10.9, 8.23], [-10.41, 6.1, 9.17], [-5.2, 8.34, 9.58], [-6.94, 10.25, 10.24], [-8.67, 5.3, 11.2], [-6.94, 7.52, 11.57], [-5.2, 9.54, 12.47], [-5.2, 6.92, 13.35], [-6.94, 11.69, 13.54], [-6.94, 8.29, 14.8], [-5.2, 10.32, 14.99], [-8.67, 6.14, 15.87], [-6.95, 10.9, 16.79], [-5.26, 8.67, 17.11], [-6.94, 6.75, 18.3], [-8.8, 4.87, 18.84], [-6.93, 9.33, 19.21], [-4.93, 7.36, 20.34], [-5.15, 9.98, 20.9], [-7.04, 11.7, 21.39], [-3.47, 8.74, 7.55], [-5.21, 6.76, 7.35], [-5.2, 4.1, 8.23], [-6.94, 6.1, 9.17], [-1.73, 8.34, 9.58], [-6.94, 3.45, 10.24], [-5.2, 5.3, 11.2], [-3.47, 7.52, 11.57], [-5.2, 2.74, 12.47], [-1.73, 6.92, 13.35], [-6.94, 4.89, 13.54], [-3.47, 8.29, 14.8], [-5.2, 3.52, 14.99], [-5.2, 6.14, 15.87], [-6.94, 4.12, 16.78], [-1.67, 8.71, 17.07], [-3.4, 6.96, 18.0], [-5.06, 4.97, 18.77], [-3.43, 9.51, 19.11], [-1.75, 7.43, 20.42], [-5.18, 3.36, 20.81], [-6.97, 5.3, 21.09], [-0.01, 1.94, 7.55], [1.73, 6.76, 7.35], [1.73, 4.1, 8.23], [-0.0, 6.1, 9.17], [-12.14, 8.34, 9.58], [0.0, 3.45, 10.24], [1.73, 5.3, 11.2], [0.0, 0.72, 11.57], [-12.14, 9.54, 12.47], [-12.14, 6.92, 13.35], [-0.0, 4.89, 13.54], [0.0, 1.49, 14.8], [1.73, 3.52, 14.99], [1.73, 6.14, 15.87], [-0.02, 4.14, 16.78], [-12.2, 8.71, 17.06], [-13.81, 6.8, 18.16], [1.73, 4.96, 18.83], [-0.01, 2.67, 19.08], [-12.12, 7.39, 20.3], [-12.19, 10.07, 20.85], [-0.03, 5.16, 21.18], [-3.47, 1.94, 7.55], [-1.74, 6.76, 7.35], [-1.73, 4.1, 8.23], [-3.47, 6.1, 9.17], [-1.73, 1.54, 9.58], [-3.47, 3.45, 10.24], [-1.73, 5.3, 11.2], [0.0, 7.52, 11.57], [-1.73, 2.74, 12.47], [1.73, 6.92, 13.35], [-3.47, 4.89, 13.54], [0.0, 8.29, 14.8], [-1.73, 3.52, 14.99], [-1.73, 6.14, 15.87], [-3.45, 4.13, 16.76], [-1.73, 1.84, 17.1], [-0.03, 6.83, 18.21], [-1.83, 4.95, 18.87], [-3.46, 2.64, 19.12], [1.79, 7.4, 20.44], [-1.71, 3.21, 20.82], [-3.31, 5.08, 21.57], [-1.56, 6.62, 32.97], [0.46, 7.73, 31.93], [2.67, 6.6, 32.25], [0.41, 7.75, 29.39], [2.65, 6.62, 29.44], [-12.28, 7.53, 29.31], [2.17, 6.79, 26.51], [-12.84, 7.63, 26.73], [-3.65, 3.34, 26.14], [0.19, 0.72, 22.64], [-8.97, 8.9, 24.19], [0.04, 7.62, 22.65], [-9.36, 8.32, 32.97], [-7.34, 9.43, 31.93], [-5.13, 8.3, 32.25], [-7.39, 9.45, 29.39], [-5.15, 8.32, 29.44], [-2.74, 9.23, 29.31], [-5.42, 8.4, 26.66], [-2.91, 9.35, 26.42], [-11.35, 5.83, 25.74], [-3.24, 9.83, 23.74], [-4.05, 3.47, 23.58], [-6.8, 10.08, 23.84], [-3.29, 3.22, 32.97], [-1.27, 4.33, 31.93], [0.94, 3.2, 32.25], [-1.32, 4.36, 29.39], [0.92, 3.22, 29.44], [-10.55, 10.93, 29.31], [0.76, 3.31, 26.53], [-10.54, 10.98, 26.55], [-2.03, 6.81, 25.49], [-10.8, 10.67, 23.76], [-8.71, 12.27, 23.32], [-1.3, 4.48, 23.61], [-7.63, 11.72, 32.97], [-9.08, 6.03, 31.93], [-6.87, 4.9, 32.25], [-9.13, 6.06, 29.39], [-6.88, 4.92, 29.44], [-4.47, 5.83, 29.31], [-7.12, 5.08, 26.58], [-4.55, 5.89, 26.62], [-9.23, 8.58, 26.62], [-5.32, 6.48, 23.08], [-2.84, 7.38, 22.88], [-8.89, 6.6, 22.87]], "relaxed_positions_A": [[-10.41, 8.74, 7.55], [-12.14, 6.76, 7.35], [-8.67, 10.9, 8.23], [-10.41, 12.9, 9.17], [-8.67, 8.34, 9.58], [-10.4, 10.25, 10.24], [-8.67, 12.1, 11.2], [-10.41, 7.52, 11.57], [-8.67, 9.54, 12.47], [-8.67, 6.92, 13.35], [-10.41, 11.69, 13.54], [-10.41, 8.29, 14.8], [-8.67, 10.32, 14.99], [-12.14, 6.14, 15.87], [-10.4, 10.94, 16.81], [-8.66, 8.63, 17.13], [-10.46, 6.83, 18.05], [-8.64, 11.72, 18.91], [-10.45, 9.46, 19.08], [-8.77, 7.36, 20.17], [-8.75, 9.9, 20.91], [-10.34, 11.93, 21.16], [-6.94, 8.74, 7.55], [-8.68, 6.76, 7.35], [-5.2, 10.9, 8.23], [-10.41, 6.1, 9.17], [-5.2, 8.34, 9.58], [-6.94, 10.25, 10.24], [-8.67, 5.3, 11.2], [-6.94, 7.52, 11.57], [-5.2, 9.54, 12.47], [-5.2, 6.92, 13.35], [-6.94, 11.69, 13.54], [-6.94, 8.29, 14.8], [-5.2, 10.32, 14.99], [-8.67, 6.14, 15.87], [-6.95, 10.93, 16.82], [-5.19, 8.64, 17.13], [-6.93, 6.85, 18.16], [-8.7, 4.92, 18.83], [-6.95, 9.4, 19.15], [-5.16, 7.4, 20.35], [-5.19, 10.02, 20.9], [-7.05, 11.76, 21.34], [-3.47, 8.74, 7.55], [-5.21, 6.76, 7.35], [-5.2, 4.1, 8.23], [-6.94, 6.1, 9.17], [-1.73, 8.34, 9.58], [-6.94, 3.45, 10.24], [-5.2, 5.3, 11.2], [-3.47, 7.52, 11.57], [-5.2, 2.74, 12.47], [-1.73, 6.92, 13.35], [-6.94, 4.89, 13.54], [-3.47, 8.29, 14.8], [-5.2, 3.52, 14.99], [-5.2, 6.14, 15.87], [-6.93, 4.14, 16.81], [-1.73, 8.65, 17.08], [-3.44, 6.95, 18.24], [-5.17, 5.01, 18.79], [-3.45, 9.47, 19.13], [-1.67, 7.46, 20.5], [-5.17, 3.38, 20.82], [-6.97, 5.26, 21.23], [-0.01, 1.94, 7.55], [1.73, 6.76, 7.35], [1.73, 4.1, 8.23], [-0.0, 6.1, 9.17], [-12.14, 8.34, 9.58], [0.0, 3.45, 10.24], [1.73, 5.3, 11.2], [0.0, 0.72, 11.57], [-12.14, 9.54, 12.47], [-12.14, 6.92, 13.35], [0.0, 4.89, 13.54], [0.0, 1.49, 14.8], [1.73, 3.52, 14.99], [1.73, 6.14, 15.87], [-0.01, 4.16, 16.79], [-12.16, 8.67, 17.08], [-13.85, 6.88, 18.19], [1.73, 5.03, 18.79], [0.0, 2.69, 19.05], [-12.14, 7.43, 20.31], [-12.18, 10.12, 20.83], [-0.04, 5.2, 21.18], [-3.47, 1.94, 7.55], [-1.74, 6.76, 7.35], [-1.73, 4.1, 8.23], [-3.47, 6.1, 9.17], [-1.73, 1.54, 9.58], [-3.47, 3.45, 10.24], [-1.73, 5.3, 11.2], [0.0, 7.52, 11.57], [-1.73, 2.74, 12.47], [1.73, 6.92, 13.35], [-3.47, 4.89, 13.54], [0.0, 8.29, 14.8], [-1.73, 3.52, 14.99], [-1.73, 6.14, 15.87], [-3.47, 4.16, 16.79], [-1.74, 1.83, 17.11], [-0.03, 6.93, 18.25], [-1.76, 5.02, 18.79], [-3.48, 2.7, 19.05], [1.77, 7.46, 20.42], [-1.75, 3.28, 20.76], [-3.33, 5.2, 21.49], [-1.6, 6.73, 33.0], [0.42, 7.84, 31.96], [2.63, 6.71, 32.28], [0.37, 7.87, 29.42], [2.61, 6.73, 29.47], [-12.32, 7.64, 29.35], [2.12, 6.93, 26.56], [-12.86, 7.75, 26.71], [-3.68, 3.42, 26.13], [0.22, 0.85, 22.64], [-9.08, 9.02, 24.16], [0.15, 7.64, 22.73], [-9.4, 8.43, 33.0], [-7.38, 9.54, 31.96], [-5.17, 8.41, 32.28], [-7.43, 9.57, 29.42], [-5.19, 8.43, 29.47], [-2.78, 9.34, 29.35], [-5.47, 8.57, 26.71], [-2.93, 9.46, 26.36], [-11.38, 5.87, 25.75], [-3.22, 9.88, 23.68], [-3.96, 3.55, 23.58], [-6.86, 10.18, 23.83], [-3.33, 3.33, 33.0], [-1.31, 4.44, 31.96], [0.9, 3.31, 32.28], [-1.36, 4.47, 29.42], [0.88, 3.33, 29.47], [-10.58, 11.04, 29.35], [0.7, 3.46, 26.58], [-10.55, 11.12, 26.57], [-2.03, 6.94, 25.64], [-10.88, 10.84, 23.74], [-8.71, 12.37, 23.32], [-1.23, 4.47, 23.58], [-7.67, 11.83, 33.0], [-9.12, 6.14, 31.96], [-6.91, 5.01, 32.28], [-9.17, 6.17, 29.42], [-6.92, 5.03, 29.47], [-4.51, 5.94, 29.35], [-7.23, 5.2, 26.67], [-4.65, 6.02, 26.56], [-9.35, 8.68, 26.61], [-5.27, 6.46, 23.15], [-2.67, 7.37, 23.04], [-8.94, 6.68, 22.85]], "largest_force_eV_per_A": 0.063}, "notes_on_the_results": {"warnings": ["The joined cell has rearranged, moving an atom of Te in SiTe₂ by 1.4 Å, and another search could end elsewhere.", "The crystals have begun to react or mix, and the values include that. These atoms have lost at least half of their shortest bonds to their own crystal, and are bonded to the other: 1 Te of SiTe₂ (from Si to Ti).", "Alone, the slab of SiTe₂ has rearranged, moving an atom of Si by 1.9 Å. Its bare levels are that slab's, and the work is measured against it.", "In the joined cell, through much of the slab of SiTe₂, some distances between neighbours have changed by about 0.4 Å beyond any strain, so it may no longer have the structure that is named."]}, "run_times": ["structure search with the learned potential PET-MAD and D3 (158 atoms): 414 s on 16 vCPUs (AMD EPYC).", "r²SCAN+rVV10 relaxation of a slab in our DFT code, 3 runs (48 to 158 atoms): 107 to 2,585 s each on 16 vCPUs (Intel Xeon).", "r²SCAN+rVV10 single point of a slab in our DFT code, 3 runs (48 to 158 atoms): 35 to 374 s each on 16 vCPUs (AMD EPYC, Intel Xeon)."]}